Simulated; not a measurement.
{"formula": "Ba3Ge4", "space_group": "P4_2/mnm", "property": "spin–orbit splittings at the band edges", "method": {"name": "r²SCAN with spin–orbit coupling", "program": "dft", "known_error": "In our tests on 11 semiconductors with no atom heavier than tellurium, r²SCAN's split-off energies were typically 5% under the measured ones (in Carrier and Wei, arXiv:cond-mat/0403409), while its gaps are usually too narrow, and its spin splittings have had only one test against measurement (Sakano et al., arXiv:1205.3005)."}, "notes": ["The bands, and so the gap, were made self-consistent with spin–orbit coupling, with no atom moved.", "The crystal has an inversion, which with time reversal keeps every level twofold, so no band's spins are split."], "caution": "The crystal's structure or ground state is in some doubt; see the notes after the results.", "structure": {"cell": {"a": 8.642, "c": 12.122}, "sites": [["Ba", "4d", 0, 0.5, 0.25], ["Ba", "4e", 0, 0, 0.1698], ["Ba", "4f", 0.3385, 0.3385, 0], ["Ge", "8i", 0.0921, 0.698, 0], ["Ge", "8j", 0.1984, 0.1984, 0.3505]], "relaxed_in": "r²SCAN", "starting_structure": "a calculated one from the Materials Project"}, "values": {"r²SCAN_gap_without_the_coupling_eV": 0.14, "r²SCAN_gap_with_the_coupling_eV": 0.14, "valence_top_at": "Z", "conduction_bottom_at": "Γ", "valence_spin_splitting_meV": 0, "valence_spin_splitting_coefficient_α_eV_Å": 0, "conduction_spin_splitting_meV": 0, "conduction_spin_splitting_coefficient_α_eV_Å": 0}, "ground_state": {"method": "r²SCAN", "program": "dft", "energy_above_hull_meV_per_atom": 0, "magnetic_order": "none"}, "notes_on_the_results": {"notes": ["Without the coupling, neither edge is a threefold level that lies clear of the other bands, so no split-off energy is given.", "The remaining notes are on the crystal's structure and ground state.", "In r²SCAN, a gap as narrow as this crystal's is often half the real one, or less."]}, "run_times": {"this_property": ["r²SCAN+SOC single point with band energies (28 atoms, 36 k-points, with a search for the band edges over many further k-points): 63 s on 16 vCPUs (AMD EPYC)."]}}